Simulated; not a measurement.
{"formula": "C16H12N2O5Pb", "space_group": "C2/c", "property": "spin–orbit splittings at the band edges", "method": {"name": "r²SCAN with spin–orbit coupling", "program": "dft", "known_error": "In our tests on 11 semiconductors with no atom heavier than tellurium, r²SCAN's split-off energies were typically 5% under the measured ones (in Carrier and Wei, arXiv:cond-mat/0403409), while its gaps are usually too narrow, and its spin splittings have had only one test against measurement (Sakano et al., arXiv:1205.3005)."}, "notes": ["The bands, and so the gap, were made self-consistent with spin–orbit coupling, with no atom moved.", "The crystal has an inversion, which with time reversal keeps every level twofold, so no band's spins are split.", "Coordinates of k are in the reciprocal axes of the conventional cell.", "The remaining notes are on the crystal's structure and ground state.", "The gap in r²SCAN+rVV10 is typically 20 to 30% too narrow, by our tests."], "structure": {"cell": {"a": 10.098, "b": 19.584, "c": 8.707, "beta": 118.17}, "sites": [["N", "8f", 0.0544, 0.1447, 0.4273], ["H", "8f", 0.0569, 0.378, 0.4133], ["H", "8f", 0.0742, 0.4764, 0.9114], ["H", "8f", 0.1307, 0.0945, 0.659], ["H", "8f", 0.1433, 0.3147, 0.6839], ["H", "8f", 0.1715, 0.3996, 0.9959], ["H", "8f", 0.1905, 0.2014, 0.8378], ["Pb", "4e", 0, 0.0347, 0.25], ["C", "8f", 0.0292, 0.2051, 0.3429], ["C", "8f", 0.0296, 0.3311, 0.3382], ["C", "8f", 0.0595, 0.2683, 0.4321], ["C", "8f", 0.1162, 0.4303, 0.8769], ["C", "8f", 0.1104, 0.1446, 0.5987], ["C", "8f", 0.1195, 0.2666, 0.6145], ["C", "8f", 0.1446, 0.2046, 0.6976], ["C", "8f", 0.2353, 0.4504, 0.8241], ["O", "4e", 0, 0.6094, 0.25], ["O", "8f", 0.1599, 0.0118, 0.0705], ["O", "8f", 0.2268, 0.4276, 0.6854]], "relaxed_in": "r²SCAN+rVV10", "starting_structure": "a measured one from the Crystallography Open Database"}, "values": {"r²SCAN_gap_without_the_coupling_eV": 2.2, "r²SCAN_gap_with_the_coupling_eV": 2.17, "valence_top_at": "zone-boundary point k = (0.5, 0.5, 0)", "conduction_bottom_at": "near k = (0.62, 0.13, −0.46)", "valence_spin_splitting_meV": 0, "valence_spin_splitting_coefficient_α_eV_Å": 0, "conduction_spin_splitting_meV": 0, "conduction_spin_splitting_coefficient_α_eV_Å": 0}, "ground_state": {"method": "r²SCAN+rVV10", "program": "dft", "energy_above_hull_meV_per_atom": 200, "magnetic_order": "none"}, "notes_on_the_results": {"notes": ["Without the coupling, neither edge is a threefold level that lies clear of the other bands, so no split-off energy is given."]}, "run_times": {"this_property": ["r²SCAN single point, 2 runs (72 atoms): 11 s (16 k-points) and 15 s (48 k-points) on 16 vCPUs (AMD EPYC).", "r²SCAN single point with band energies, 3 runs (72 atoms, 16 k-points): from 17 s (bands at 17 k-points) to 29 s (bands at 46 k-points) on 16 vCPUs (AMD EPYC), summing to 74 s.", "r²SCAN+SOC single point with band energies (72 atoms, 16 k-points, with a search for the band edges over many further k-points): 28 s on 16 vCPUs (AMD EPYC).", "Together these used 34 vCPU-minutes."]}}